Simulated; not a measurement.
{"formula": "C14H8N6Ni2", "space_group": "C2/c", "property": "Bader charges", "method": {"name": "r²SCAN+rVV10, with Bader's analysis of the density", "program": "our DFT code", "known_error": "In our tests on over 100 crystals, our DFT code's and VASP's mean charges of an element differed by 0.01 e in the median, and by about 0.3 e at most, in perchlorates, where our DFT code's match a calculation with all the electrons."}, "notes": ["Sites are numbered by element in the order of the structure's list, and are given only where an element's atoms differ by 0.05 e or more.", "A Bader charge is not an oxidation state: in a salt it's usually smaller, and in an alloy it also counts how the atoms share the space.", "Our own script averages the atoms' charges, and gives any maximum of the density on a bond between two like atoms of a non-metal or metalloid to those atoms.", "The remaining notes are on the crystal's structure and ground state.", "Without a U, the gap in r²SCAN+rVV10 of a compound with moments on an open d shell can be several times too narrow.", "r²SCAN+rVV10 can choose the wrong magnetic order, or give one to a crystal that really has none."], "caution": "The crystal's structure or ground state is in some doubt; see the notes after the results.", "structure": {"cell": {"a": 6.464, "b": 16.583, "c": 11.714, "beta": 91.54}, "sites": [["Ni", "4a", 0, 0, 0], ["Ni", "4e", 0, 0.3689, 0.25], ["C", "8f", 0.0458, 0.2919, 0.9006], ["C", "8f", 0.0949, 0.1977, 0.217], ["C", "8f", 0.1235, 0.3676, 0.8758], ["C", "8f", 0.1545, 0.2245, 0.8658], ["C", "8f", 0.1807, 0.0737, 0.5643], ["C", "8f", 0.1951, 0.1272, 0.1844], ["C", "8f", 0.1951, 0.0281, 0.8963], ["N", "8f", 0.169, 0.2711, 0.1902], ["N", "8f", 0.1818, 0.4494, 0.1668], ["N", "8f", 0.2044, 0.3829, 0.3887], ["H", "8f", 0.0435, 0.4218, 0.9011], ["H", "8f", 0.0959, 0.2845, 0.5535], ["H", "8f", 0.0987, 0.1647, 0.8834], ["H", "8f", 0.1357, 0.0688, 0.208]], "relaxed_in": "r²SCAN+rVV10", "starting_structure": "a measured one from the Crystallography Open Database"}, "values": {"mean_charges_e": {"Ni": 1.06, "C": 0.39, "N": -1.39, "H": 0.1}, "charges_of_unlike_sites_e": {"Ni1": 0.78, "Ni2": 1.34, "C1": -0.01, "C2": 0.52, "C3": -0.02, "C4": 0.54, "C5": 0.85, "C6": -0.03, "C7": 0.85, "N1": -1.31, "N2": -1.42, "N3": -1.42}, "mean_basin_volumes_Å3": {"Ni": 10.4, "C": 10.5, "N": 16.4, "H": 5.8}}, "ground_state": {"method": "r²SCAN+rVV10", "program": "our DFT code", "energy_above_hull_meV_per_atom": 227, "magnetic_order": "ferromagnetic", "kind_of_order_is_decided_in_this_method": false}, "notes_on_the_results": {"notes": ["The remaining notes are on the crystal's structure and ground state.", "The magnetic order is undecided, since the lowest states are too close to rank with confidence."]}, "run_times": {"this_property": ["Our DFT code, r²SCAN+rVV10 single point with Bader charges (60 atoms, 72 k-points, spin-polarised): 70 s on 16 vCPUs (AMD EPYC)."]}}